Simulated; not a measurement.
{"formula": "Ti2RuRh", "space_group": "Fm-3m", "property": "optical response and colour of a metal", "method": {"name": "r²SCAN", "program": "dft", "known_error": "In our tests on 21 metals, its reflectance near 633 nm missed the measured one by 4 percentage points in the median, but by 19 to 28 in copper, TiN and AuAl₂, and in an earlier test by 38 in VN."}, "notes": ["The spectrum is that of independent particles, without local fields or spin–orbit coupling. The free electrons' damping isn't calculated, but taken as 0.1 eV. The transitions between bands are smeared by 0.1 eV, and their lifetimes, which would smooth peaks and dips, are left out.", "A reflectance is a flat surface's at normal incidence, and the colour is that of its mirror reflection in daylight. They and ε are means over polarisations. The film is free-standing and has that mean ε, and the sunlight is AM1.5G. The sphere is far smaller than the wavelength, and a value for a range is a mean over photon energy. The dip is the lowest clear local minimum from 390 to 750 nm, and its place is only rough.", "The lowest plasmon is taken as the first energy at which ε₁ rises through zero with an ε₂ under 2, or under 5 if that zero is sharp. The strongest peak of energy loss can lie far higher. Over 8 eV ε₁ often grazes zero, so the plasmon can be many eV wide, and another zero could have counted. Its energy hasn't been tested against measurement."], "values": {"unscreened_plasma_energy_of_free_electrons_eV": 4.64, "lowest_plasmon_eV": 10.67, "interband_onset_eV": null, "reflectance_percent": {"450 nm": 53, "550 nm": 49, "633 nm": 49, "650 nm": 48}, "permittivity_at_633_nm": {"ε1": 10, "ε2": 20}, "dip_in_reflectance": {"wavelength_nm": 660, "reflectance_percent": 48}, "interband_ε2": {"0.5 eV": 70, "0.75 eV": 34, "1 eV": 25, "1.25 eV": 22, "1.5 eV": 23, "2 eV": 20, "3 eV": 34, "5 eV": 15}, "colour_CIELAB": {"L*": 76, "a*": 2, "b*": -4, "C*": 4}, "sunlight_absorbed_by_an_opaque_piece_percent": 44, "daylight_through_a_10_nm_film_percent": 21, "absorption_of_a_small_sphere_in_water_um2_per_um3": {"400 to 700 nm": 7.9, "700 to 1350 nm": 5.6}, "mean_interband_ε2_from_800_to_2500_nm": 31}, "structure": {"cell": {"a": 6.15}, "sites": [["Ti", "8c", 0.25, 0.25, 0.25], ["Ru", "4a", 0, 0, 0], ["Rh", "4b", 0.5, 0.5, 0.5]], "relaxed_in": "r²SCAN", "starting_structure": "a calculated one from the Materials Project"}, "ground_state": {"method": "r²SCAN", "program": "dft", "energy_above_hull_meV_per_atom": 31, "magnetic_order": "none"}, "notes_on_the_results": {"notes": ["The mean ε₁ first rises through zero at 1.20 eV, but with an ε₂ of 23 that is too damped to count as a plasmon. The lowest zero that is sharp, or has little loss, is the plasmon at 10.67 eV.", "Up to 8 eV, the mean ε₂ of the transitions between bands has a local peak of 34 at 3.0 eV. It is already over 1 at 0.3 eV, the lowest energy that is looked at, so no onset is given. A clear window, in which it stays under 1 just above the plasmon, is looked for only where the plasmon lies under 5 eV.", "The absorption of a small sphere of it in water has no strong, clear peak between 0.5 and 5 eV, but rises to 34 μm² per μm³ by 5 eV. The sphere's plasmon needs ε₁ near −3.5 and a small ε₂."]}, "run_times": {"this_property": ["r²SCAN single point with independent-particle optics (4 atoms, 1,024 k-points, 69 bands, k·p interpolation between the k-points): 25 s on 4 vCPUs (Intel Xeon)."]}}